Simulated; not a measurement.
{"formula": "Ba2Au6InAl", "space_group": "C2/m", "property": "relaxed structure and formation energy", "method": {"name": "r²SCAN", "program": "dft", "known_error": "On alloys and other crystals with few anions or none in our tests, it missed measured formation enthalpies by 0.05 eV per atom and volumes by 1.5% on average. Its competing phases and elements may have used any of our builds. Put on one zero, their energies agreed within 0.13 meV per atom in nine of ten, but about one magnetic run in fifty ended in another state."}, "notes": ["DFT took every step of the relaxation. No distortion of lower symmetry was looked for, except any that an order of spins or orbitals brings, so the crystal may be unstable against one.", "The values with spin–orbit coupling rest on a further run, with no atom moved. All the others leave it out.", "The hull is built from a list of measured and predicted phases of these elements, in the same method. Most of those were relaxed by a learned potential and then loosely by DFT, which in a few left the potential's cell as it was.", "In our tests the cohesive energies of 22 transition metals missed by 0.4 eV per atom on average, and a compound carries its elements' errors in proportion.", "The states at the Fermi level are averaged over about 0.1 eV.", "A label such as Au1 counts that element's sites, in the structure's order.", "The formation energy is relative to bcc Ba, fcc Au, tetragonal In and fcc Al.", "Our list of phases has no other structure of this formula, so none was compared."], "caution": "Some of these results are doubtful; see the notes after them.", "structure": {"cell": {"a": 12.381, "b": 6.471, "c": 8.219, "beta": 127.91}, "sites": [["Ba", "4i", 0.2548, 0, 0.8131], ["Au", "4i", 0.2541, 0, 0.3686], ["Au", "8j", 0.0357, 0.2489, 0.3001], ["In", "2a", 0, 0, 0], ["Al", "2d", 0, 0.5, 0.5]], "relaxed_in": "r²SCAN", "before_relaxation": {"source": "a calculated one from the Alexandria database", "space_group": "C2/m", "cell": {"a": 12.639, "b": 6.38, "c": 8.505, "beta": 128.92}, "sites": [["Ba", "4i", 0.2565, 0, 0.8102], ["Au", "4i", 0.2544, 0, 0.3741], ["Au", "8j", 0.0298, 0.2462, 0.2966], ["In", "2a", 0, 0, 0], ["Al", "2d", 0, 0.5, 0.5]]}}, "values": {"formation_energy_eV_per_atom": -0.601, "energy_above_hull_meV_per_atom": 74, "cohesive_energy_eV_per_atom": 3.66, "band_gap_eV": 0.0, "states_at_fermi_level_per_eV_per_atom": 0.36, "unenhanced_sommerfeld_coefficient_mJ_per_K2_per_mol_of_atoms": 0.85, "density_g_per_cm3": 10.22, "volume_Å3_per_atom": 25.98, "magnetic_order": "none", "formation_energy_with_spin_orbit_eV_per_atom": -0.597, "band_gap_with_spin_orbit_eV": 0.0, "states_at_fermi_level_with_spin_orbit_per_eV_per_atom": 0.36, "dimensions_of_bonding": 3, "is_polar": false, "nearest_neighbours_Å": {"Au–Al": 2.53, "Au–In": 2.71, "Ba–Au": 3.5}, "neighbours": {"Ba": "11 Au at 3.50 to 3.70 Å", "Au1": "1 Al at 2.53 Å, 1 In at 2.71 Å, 4 Au (2 at 2.85 and 2 at 2.89 Å) and 3 Ba (2 at 3.54 and 1 at 3.65 Å)", "Au2": "1 Al at 2.54 Å, 1 In at 2.74 Å, 4 Au at 2.85 to 3.25 Å and 4 Ba at 3.50 to 3.70 Å", "In": "6 Au (2 at 2.71 and 4 at 2.74 Å)", "Al": "6 Au (2 at 2.53 and 4 at 2.54 Å)"}, "lowest_mixture_of_other_formulas": [{"formula": "BaAu5Al2", "space_group": "Pnma", "share_of_atoms": 0.4, "formation_energy_eV_per_atom": -0.625, "structure_is_by_analogy": true}, {"formula": "BaAu2", "space_group": "P6/mmm", "share_of_atoms": 0.343, "formation_energy_eV_per_atom": -0.816, "structure_is_from": "the Materials Project"}, {"formula": "BaAu3In3", "space_group": "Pmmn", "share_of_atoms": 0.2, "formation_energy_eV_per_atom": -0.584, "structure_is_by_analogy": true}, {"formula": "BaAu5In2", "space_group": "Pnma", "share_of_atoms": 0.057, "formation_energy_eV_per_atom": -0.493, "structure_is_by_analogy": true}], "energy_above_that_mixture_meV_per_atom": 74, "lower_form_from_a_second_start": {"space_group": "R-3m", "cell": {"a": 6.901, "c": 18.648}, "sites": [["Ba", "6c", 0, 0, 0.2818], ["Au", "18h", 0.1408, 0.8592, 0.1156], ["In", "3a", 0, 0, 0], ["Al", "3b", 0, 0, 0.5]]}}, "notes_on_the_results": {"notes": ["Started from a learned potential's guess instead, DFT relaxes the crystal into another form, with space group R-3m and 25.64 Å³ per atom, which is 6 meV per atom lower, and which the energy above the hull doesn't count.", "Neighbours in that form: Ba has 12 Au (3 at 3.53, 6 at 3.66 and 3 at 3.87 Å), 1 Al at 4.07 Å, 3 In at 4.10 Å and 3 Ba at 4.42 Å. Au has 1 Al at 2.49 Å, 1 In at 2.73 Å, 4 Au (2 at 2.92 and 2 at 2.99 Å) and 4 Ba (1 at 3.53, 2 at 3.66 and 1 at 3.87 Å). In has 6 Au at 2.73 Å and 6 Ba at 4.10 Å [icosahedron]. Al has 6 Au at 2.49 Å and 2 Ba at 4.07 Å.", "The other values and the later notes are of the crystal, and not of that form.", "No lower state came from starting with parallel spins."]}, "run_times": {"relaxation_and_ground_state": ["The learned potential PET-MAD, first guess at the structure, which DFT may not use (10 atoms): 12 s on 4 vCPUs (AMD EPYC).", "r²SCAN single point, 4 runs (10 atoms): from 18 s to 26 s (both of those: 45 k-points, spin-polarised) on 4 vCPUs (Intel Xeon), summing to 82 s.", "r²SCAN single point, 5 runs (10 atoms): from 7 s (5×5×5 k-mesh, spin-polarised, light settings) to 14 s (135 k-points, spin-polarised, light settings) on 16 vCPUs, summing to 54 s.", "r²SCAN relaxation, 6 runs (10 atoms): from 7 s (60 k-points, 4 steps) to 28 s (144 k-points, 5 steps) on 16 vCPUs, summing to 1.8 min.", "r²SCAN single point with band energies (10 atoms, 180 k-points, bands at 227 k-points): 37 s on 16 vCPUs (Intel Xeon).", "r²SCAN single point with density of states (10 atoms, 75 k-points, 600-point k-mesh for the density of states): 15 s on 16 vCPUs (AMD EPYC).", "r²SCAN+SOC single point with density of states (10 atoms, 75 k-points, 600-point k-mesh for the density of states): 49 s on 16 vCPUs (Intel Xeon).", "Together these used 77 vCPU-minutes."]}}